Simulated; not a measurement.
{"material": "amorphous Ge₁₉Te₇₃Se₈", "nominal_atomic_percent": {"Ge": 19.0, "Se": 8.0, "Te": 73.0}, "how_its_cells_were_made": "A learned potential (a NEP) cooled 6 melts of about 100 atoms (starting temperature 1200 K) at 0.7 K/ps, under 0.3 GPa, and another, PET-MAD, annealed them. VASP, in r²SCAN+rVV10 without spin, then relaxed each glass's atoms and volume at 0 K. The melts were cooled under a load, which was chosen to bring six trial glasses near their measured densities. So fast a quench leaves more disorder than a real glass has, and the composition may really crystallise or unmix.", "cell": "Number 2 of 5. One cell's values scatter about the glass's.", "atoms_in_the_cell": {"Ge": 19, "Se": 8, "Te": 73}, "structure": {"method": "A learned potential's quench, last relaxed in r²SCAN+rVV10 by our DFT code.", "cubic_cell_side_angstrom": 15.264, "positions_angstrom": {"Ge": [[10.89, 1.7, 2.49], [9.34, 6.84, 3.3], [3.57, 10.11, 5.26], [9.96, 8.63, 10.7], [8.3, 14.87, 2.6], [0.09, 14.81, 13.57], [2.61, 0.53, 7.07], [14.62, 2.31, 12.03], [8.5, 4.66, 6.23], [5.22, 11.77, 7.98], [7.76, 13.97, 12.44], [13.28, 11.82, 4.91], [11.2, 9.98, 3.35], [14.98, 14.66, 6.13], [2.07, 3.49, 9.42], [4.4, 10.67, 11.36], [5.96, 2.0, 13.06], [12.74, 5.56, 9.52], [4.23, 8.14, 8.44]], "Se": [[7.64, 5.41, 4.14], [3.46, 12.0, 9.62], [11.01, 12.19, 4.24], [4.49, 12.26, 5.79], [14.81, 13.44, 4.08], [9.98, 8.55, 4.85], [13.6, 9.79, 3.65], [1.45, 13.72, 7.45]], "Te": [[10.51, 14.78, 1.15], [4.01, 1.71, 9.07], [5.54, 8.51, 4.6], [6.82, 2.85, 7.14], [1.12, 13.27, 11.77], [12.97, 11.25, 0.28], [7.9, 9.93, 13.6], [14.76, 1.58, 1.23], [13.96, 7.24, 0.9], [13.0, 0.4, 12.74], [9.2, 1.29, 4.43], [9.69, 11.22, 7.78], [3.39, 11.26, 13.69], [8.98, 0.97, 10.82], [4.92, 3.12, 5.08], [10.44, 3.75, 0.9], [2.04, 10.3, 3.19], [11.02, 3.96, 5.89], [14.11, 4.81, 7.24], [15.04, 2.18, 9.47], [4.74, 5.67, 7.83], [6.56, 5.66, 15.18], [8.42, 6.41, 8.15], [10.61, 11.3, 10.42], [4.93, 9.11, 14.59], [3.95, 6.94, 3.0], [4.15, 0.07, 0.8], [0.06, 4.88, 0.67], [13.74, 7.09, 5.64], [11.23, 3.37, 8.63], [8.88, 13.79, 7.41], [8.52, 1.49, 13.54], [6.04, 11.48, 1.76], [2.6, 4.7, 11.71], [6.45, 9.46, 7.9], [0.66, 1.82, 5.85], [13.57, 11.74, 7.53], [6.54, 13.82, 8.92], [14.13, 8.61, 8.79], [14.39, 9.6, 11.38], [5.19, 14.74, 12.9], [1.53, 1.73, 13.38], [10.05, 5.68, 12.71], [1.07, 7.05, 4.47], [5.63, 3.54, 11.01], [4.71, 3.5, 14.83], [7.51, 12.69, 3.74], [12.72, 14.38, 7.38], [7.0, 11.33, 11.3], [8.58, 3.61, 9.74], [0.12, 6.02, 11.4], [8.8, 12.41, 14.75], [11.68, 7.96, 12.65], [3.47, 12.46, 2.13], [0.1, 14.06, 0.77], [11.54, 5.46, 2.75], [2.86, 7.24, 0.2], [2.49, 0.91, 3.02], [10.82, 9.36, 0.83], [8.1, 8.05, 1.43], [3.95, 8.13, 11.03], [7.44, 6.57, 12.68], [13.86, 12.29, 11.0], [11.41, 12.32, 13.5], [0.75, 9.01, 15.22], [1.12, 4.6, 3.3], [4.46, 0.4, 4.93], [2.16, 9.22, 7.24], [13.27, 1.85, 3.53], [13.64, 4.52, 12.96], [11.31, 7.67, 8.43], [1.93, 5.23, 7.48], [6.57, 1.26, 1.44]]}}, "density": {"method": "The volume that VASP's r²SCAN+rVV10 gave after the learned potential's quench.", "known_error": "It was about 4% under the measured density in 32 chalcogenide glasses and films.", "g_per_cm3": 5.29}, "thermal_conductivity": {"method": "Calculated by the harmonic theory of Allen and Feldman, in r²SCAN+rVV10 without spin, by our plane-wave PAW DFT code. That relaxed the cell's atoms again at its volume, to 0.003 eV/Å, and found its force constants by perturbation theory, at 300 eV and Γ. They were interpolated to 4×4×4 wavevectors. The long-ranged forces of the Born charges are left out in this cell, and the levels there are smeared by 0.05 eV. A mode's diffusivity sums its couplings to the others by the heat flux, and we gave that sum's delta function a Gaussian's standard deviation of 0.27 meV, which is four spacings of the lower half of the modes. The modes have Bose–Einstein statistics, and the structure is frozen at every temperature. Anharmonicity, the long free paths of sound waves, any electrons' heat and a film's interfaces are left out.", "known_error": "It usually reads low, and it failed its check on changes. For about 35 chalcogenide glasses and films at room temperature, it gave a median of about 0.75 of the measured value, and 0.6 to 1.15 for eight in ten. Most bulk selenides read about 0.7, as did Ge₂Sb₂Te₅, the best-measured film, while one laboratory's films and two Te-rich glasses mostly read high. It followed the changes among bulk Ge–Ga–Se glasses, but among like tellurides it did worse than assuming none. Other temperatures are unchecked, and many such glasses soften or crystallise below 600 K.", "at_300_k_w_per_m_k": 0.121, "along_x_y_and_z_at_300_k_w_per_m_k": [0.11, 0.126, 0.126], "by_temperature_w_per_m_k": {"100 K": 0.115, "150 K": 0.118, "200 K": 0.119, "250 K": 0.12, "300 K": 0.121, "400 K": 0.121, "500 K": 0.121, "600 K": 0.121}, "notes_on_the_results": {"cautions": ["Its response to a field was very uneven, or off by over 10% by the program's estimate, so it was run again without the field."]}}, "notes_on_the_results": {"remarks": ["One melt gave no relaxation. The relaxation stalled."]}, "run_times": ["r²SCAN+rVV10 relaxation, perturbation theory with a field and Allen–Feldman sums in our DFT code (100 atoms): 3,595 s on 16 vCPUs (AMD EPYC).", "r²SCAN+rVV10 relaxation, perturbation theory and Allen–Feldman sums in our DFT code (100 atoms): 3,304 s on 16 vCPUs (AMD EPYC)."]}